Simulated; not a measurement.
{"formula": "LaPtGeSi2", "space_group": "I4mm", "property": "orbital make-up of the electronic states", "method": {"name": "r²SCAN, with Löwdin's projections of the states", "program": "our DFT code", "known_error": "In our tests on 61 crystals, our DFT code and VASP agreed within 0.05 eV on a centre and 1 point on a share nine times in ten, but another choice of orbitals often changes a share by 10 to 60% of itself, and typically moves a centre by 0.1 eV, or by 0.3 for an early metal's d and 0.7 for a metal's p."}, "notes": ["Our DFT code projects the states on free atoms' orbitals, made orthogonal by Löwdin's method, and our own script averages over energy, so counts and shares are approximate.", "A shell's centre is the mean energy of the middle 80% of its filled states, over all its element's atoms, and its marks are the means around their 10% and 90% points. Its count includes its share of the bonds, so a formally empty shell has one too.", "Energies are from the Fermi level, and states are counted down to −12 eV, or −17 for La 5d, Ge 4s, Ge 4p and Si 3p. A shell may have gaps between its marks, so its centre is a mean and needn't be a level. Weight in a distant band can pull a mark far out, and the centre too.", "Densities of states are of both spins, and are converged to about 5%, except beside narrow peaks and in dips. Those at the Fermi level are averaged over about 0.1 eV, so beside a steep edge they take in its tail.", "The rest of the states lies in shells that aren't named, such as most elements' outer s, or in no orbital, as between the atoms. Most metals' empty p shells aren't projected on, so their neighbours' counts and shares take in part of that weight.", "The d shell of La is wide enough to take in part of the neighbours' states, so its weight in the filled states and at the Fermi level can be too high.", "The f shell of La is empty in the free atom, so its count is mixed in from other states, and its weight in the filled states and at the Fermi level depends much on the projection.", "These states are calculated without spin–orbit coupling, which would split Pt 5d."], "structure": {"cell": {"a": 4.407, "c": 9.819}, "sites": [["La", "2a", 0, 0, 0], ["Pt", "2a", 0, 0, 0.3403], ["Ge", "2a", 0, 0, 0.5977], ["Si", "4b", 0, 0.5, 0.2392]], "relaxed_in": "r²SCAN", "starting_structure": "a calculated one from the Open Quantum Materials Database"}, "values": {"filled_shells": {"La 5d": {"electrons_per_atom": 2.1, "centre_eV": -3.61, "lower_mark_eV": -9.2, "upper_mark_eV": -0.9}, "La 4f": {"electrons_per_atom": 0.2, "centre_eV": -1.88, "lower_mark_eV": -6.0, "upper_mark_eV": -0.2}, "Pt 5d": {"electrons_per_atom": 8.9, "centre_eV": -4.86, "lower_mark_eV": -6.7, "upper_mark_eV": -2.7}, "Ge 4s": {"electrons_per_atom": 1.3, "centre_eV": -9.16, "lower_mark_eV": -11.8, "upper_mark_eV": -4.0}, "Ge 4p": {"electrons_per_atom": 2.8, "centre_eV": -3.91, "lower_mark_eV": -8.4, "upper_mark_eV": -1.0}, "Si 3p": {"electrons_per_atom": 2.6, "centre_eV": -4.2, "lower_mark_eV": -8.7, "upper_mark_eV": -1.2}}, "states_at_the_fermi_level_per_eV_per_atom": 0.24, "mean_states_per_eV_per_atom_in_ranges_from_the_fermi_level": {"−1.5 to 0 eV": 0.3, "−0.3 to 0 eV": 0.28, "0 to 0.3 eV": 0.21, "0 to 1.5 eV": 0.41}, "shares_at_the_fermi_level_percent": {"Si 3p": 30, "Ge 4p": 16, "La 5d": 16, "Pt 5d": 10, "La 4f": 9, "Ge 4s": 1, "the rest": 18}, "states_at_the_fermi_level_per_eV_per_atom_of_its_element": {"La 5d": 0.19, "La 4f": 0.1, "Pt 5d": 0.12, "Ge 4s": 0.015, "Ge 4p": 0.19, "Si 3p": 0.18}}, "ground_state": {"method": "r²SCAN", "program": "our DFT code", "energy_above_hull_meV_per_atom": 42, "magnetic_order": "none"}, "notes_on_the_results": {"notes": ["Within 1.5 eV of the Fermi level the density of states, per eV and atom and averaged over about 0.1 eV, is highest (0.94) at the upper end of that range. Within 1.5 eV of the Fermi level it is lowest (0.20) at +0.20 eV."]}, "run_times": {"this_property": ["Our DFT code, r²SCAN single point with density of states (5 atoms, 9×9×9 k-mesh, 16×16×16 k-mesh for the density of states): 54 s on 4 vCPUs (AMD EPYC)."]}}